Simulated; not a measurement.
{"formula": "Sc6AgAl3", "space_group": "P2_1/m", "property": "orbital make-up of the electronic states", "method": {"name": "r²SCAN, with Löwdin's projections of the states", "program": "our DFT code", "known_error": "In our tests on 61 crystals, our DFT code and VASP agreed within 0.05 eV on a centre and 1 point on a share nine times in ten, but another choice of orbitals often changes a share by 10 to 60% of itself, and typically moves a centre by 0.1 eV, or by 0.3 for an early metal's d and 0.7 for a metal's p."}, "notes": ["Our DFT code projects the states on free atoms' orbitals, made orthogonal by Löwdin's method, and our own script averages over energy, so counts and shares are approximate.", "A shell's centre is the mean energy of the middle 80% of its filled states, over all its element's atoms, and its marks are the means around their 10% and 90% points. Its count includes its share of the bonds, so a formally empty shell has one too.", "Energies are from the Fermi level, and states are counted down to −12 eV, or −17 for Sc 3d and Al 3p. A shell may have gaps between its marks, so its centre is a mean and needn't be a level. Weight in a distant band can pull a mark far out, and the centre too.", "Densities of states are of both spins, and are converged to about 5%, except beside narrow peaks and in dips. Those at the Fermi level are averaged over about 0.1 eV, so beside a steep edge they take in its tail.", "The rest of the states lies in shells that aren't named, such as most elements' outer s, or in no orbital, as between the atoms. Most metals' empty p shells aren't projected on, so their neighbours' counts and shares take in part of that weight.", "The d shell of Sc is wide enough to take in part of the neighbours' states, so its weight in the filled states and at the Fermi level can be too high."], "caution": "The crystal's structure or ground state is in some doubt; see the notes after the results.", "structure": {"cell": {"a": 8.391, "b": 4.87, "c": 10.697, "beta": 109.79}, "sites": [["Sc", "2e", 0.041, 0.25, 0.4214], ["Sc", "2e", 0.2469, 0.25, 0.0038], ["Sc", "2e", 0.3597, 0.25, 0.3356], ["Sc", "2e", 0.403, 0.25, 0.6286], ["Sc", "2e", 0.6628, 0.25, 0.2055], ["Sc", "2e", 0.8367, 0.25, 0.8335], ["Ag", "2e", 0.5419, 0.25, 0.9067], ["Al", "2e", 0.1083, 0.25, 0.7164], ["Al", "2e", 0.7291, 0.25, 0.5293], ["Al", "2e", 0.9713, 0.25, 0.1297]], "relaxed_in": "r²SCAN", "starting_structure": "a calculated one from the Alexandria database"}, "values": {"filled_shells": {"Sc 3d": {"electrons_per_atom": 1.9, "centre_eV": -1.36, "lower_mark_eV": -4.2, "upper_mark_eV": -0.2}, "Ag 4d": {"electrons_per_atom": 9.7, "centre_eV": -5.32, "lower_mark_eV": -5.6, "upper_mark_eV": -4.8}, "Al 3p": {"electrons_per_atom": 2.6, "centre_eV": -2.23, "lower_mark_eV": -5.0, "upper_mark_eV": -0.7}}, "states_at_the_fermi_level_per_eV_per_atom": 0.63, "mean_states_per_eV_per_atom_in_ranges_from_the_fermi_level": {"−1.5 to 0 eV": 0.73, "−0.3 to 0 eV": 0.81, "0 to 0.3 eV": 0.87, "0 to 1.5 eV": 1.0}, "shares_at_the_fermi_level_percent": {"Sc 3d": 76, "Al 3p": 11, "Ag 4d": 1, "the rest": 11}, "states_at_the_fermi_level_per_eV_per_atom_of_its_element": {"Sc 3d": 0.81, "Ag 4d": 0.079, "Al 3p": 0.24}}, "ground_state": {"method": "r²SCAN", "program": "our DFT code", "energy_above_hull_meV_per_atom": 41, "magnetic_order": "antiferromagnetic", "kind_of_order_is_decided_in_this_method": false}, "notes_on_the_results": {"notes": ["Within 1.5 eV of the Fermi level the density of states, per eV and atom and averaged over about 0.1 eV, is highest (1.53) at the upper end of that range. Within 1.5 eV of the Fermi level it is lowest (0.54) at −0.75 eV.", "The remaining notes are on the crystal's structure and ground state.", "The magnetic order is undecided, since the lowest states are too close to rank with confidence. DFT often gives a metal weak moments that the real one lacks, so this one's may not be real."]}, "run_times": {"this_property": ["Our DFT code, r²SCAN single point with density of states (40 atoms, 84 k-points, 420-point k-mesh for the density of states, spin-polarised): 8.2 min on 16 vCPUs (AMD EPYC)."]}}